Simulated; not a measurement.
{"formula": "Na2InAlTe4", "space_group": "I-4", "property": "spin–orbit splittings at the band edges", "method": {"name": "r²SCAN with spin–orbit coupling", "program": "dft", "known_error": "In our tests on 11 semiconductors with no atom heavier than tellurium, r²SCAN's split-off energies were typically 5% under the measured ones (in Carrier and Wei, arXiv:cond-mat/0403409), while its gaps are usually too narrow, and its spin splittings have had only one test against measurement (Sakano et al., arXiv:1205.3005)."}, "notes": ["The bands, and so the gap, were made self-consistent with spin–orbit coupling, with no atom moved.", "Coordinates of k are in the reciprocal axes of the conventional cell.", "The remaining notes are on the crystal's structure and ground state.", "The gap in r²SCAN+rVV10 is typically 20 to 30% too narrow, by our tests.", "With spin–orbit coupling a gap in r²SCAN+rVV10 is usually too narrow, so it needn't be nearer the real one than the gap without."], "caution": "Some of these results are doubtful; see the notes after them.", "structure": {"cell": {"a": 7.231, "c": 10.708}, "sites": [["Na", "2a", 0, 0, 0], ["Na", "2c", 0, 0.5, 0.25], ["In", "2b", 0, 0, 0.5], ["Al", "2d", 0, 0.5, 0.75], ["Te", "8g", 0.2067, 0.2615, 0.6314]], "relaxed_in": "r²SCAN+rVV10", "starting_structure": "a calculated one, made by putting other elements into a structure from the Materials Project or the Crystallography Open Database and relaxing it with the learned potential PET-OMat"}, "values": {"r²SCAN_gap_without_the_coupling_eV": 2.24, "r²SCAN_gap_with_the_coupling_eV": 2.07, "valence_top_at": "near k = (0.02, 0.02, 0)", "conduction_bottom_at": "Γ", "valence_spin_splitting_meV": 12, "valence_spin_splitting_coefficient_α_eV_Å": 0.24, "conduction_spin_splitting_meV": 0, "conduction_spin_splitting_coefficient_α_eV_Å": 0.1}, "ground_state": {"method": "r²SCAN+rVV10", "program": "dft", "energy_above_hull_meV_per_atom": 14, "magnetic_order": "none"}, "notes_on_the_results": {"notes": ["Without the coupling, the valence edge at Γ has three levels within 430 meV. With it, the second pair of levels there lies 333 meV lower than the first, and the third 1.02 eV lower. The closest fit to one threefold level has a split-off energy of 795 meV. That doesn't count as a value, since levels so far apart may be unrelated, and fit by chance.", "Without the coupling, the conduction edge isn't a threefold level that lies clear of the other bands, so it gets no split-off energy.", "Spins at the valence edge: the band's two branches lie 12 meV apart. The edge lies 0.026 Å⁻¹ from Γ, where time reversal makes them meet, and 2.1 meV higher than the band there. Near Γ they part by 2αk, with a linear coefficient α of 0.24 eV Å across [0 0 1] and next to nothing along it. The spins turn the opposite way to k as k goes round the point, in Dresselhaus's pattern. Their component along any one axis makes up at most 50% of their squared length, with each direction of k weighted by its splitting squared. Rashba's pattern makes up 0% of the spins' squared length, with the same weights.", "Spins at the conduction edge: the band's two branches lie within 1 meV of each other. Near Γ they part by 2αk, with a linear coefficient α of 0.10 eV Å across [0 0 1] and next to nothing along it. The spins turn the opposite way to k as k goes round the point, in Dresselhaus's pattern. Their component along any one axis makes up at most 50% of their squared length, with each direction of k weighted by its splitting squared. Rashba's pattern makes up 0% of the spins' squared length, with the same weights."]}, "run_times": {"this_property": ["r²SCAN single point, 2 runs (8 atoms): 25 s (4×4×4 k-mesh) and 31 s (5×5×5 k-mesh) on 4 vCPUs (Intel Xeon).", "r²SCAN single point with band energies, 2 runs (8 atoms, 4×4×4 k-mesh): 14 s (bands at 3 k-points) and 39 s (bands at 53 k-points) on 4 vCPUs (Intel Xeon).", "r²SCAN+SOC single point with band energies (8 atoms, 4×4×4 k-mesh, with a search for the band edges over many further k-points): 59 s on 16 vCPUs (Intel Xeon).", "Together these used 23 vCPU-minutes."]}}